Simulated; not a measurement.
{"formula": "Sc3Co2Si3", "space_group": "Cmcm", "property": "a calculation that gave no result", "of": {"calculation": "a search for hops in a learned potential", "settings": {"ion": "Sc", "by": "vacancy"}}, "method": {"name": "a search for hops in a learned potential, for the crystal as relaxed in r²SCAN", "program": "UPET 0.3.1, and the DFT code"}, "notes": ["The remaining notes are on the crystal's structure and ground state.", "r²SCAN puts the magnetic metals Cr, Fe and Co too low in energy beside many of their compounds, so one that has been made can seem unstable, most of all where that element is among its competing phases.", "r²SCAN can give a metal moments that are too large, or that the real one lacks, and can choose the wrong order."], "caution": "The crystal's structure or ground state is in some doubt; see the notes after the results.", "structure": {"cell": {"a": 3.945, "b": 9.818, "c": 12.856}, "sites": [["Sc", "4c", 0, 0.14, 0.25], ["Sc", "8f", 0, 0.4189, 0.1121], ["Co", "8f", 0, 0.2874, 0.5843], ["Si", "4c", 0, 0.8347, 0.25], ["Si", "8f", 0, 0.1153, 0.0404]], "relaxed_in": "r²SCAN", "starting_structure": "a calculated one from the Materials Project"}, "ground_state": {"method": "r²SCAN", "program": "dft", "energy_above_hull_meV_per_atom": 5, "magnetic_order": "antiferromagnetic", "kind_of_order_is_decided_in_this_method": false}, "notes_on_the_results": {"notes": ["No barrier is given for Sc by vacancies, since the lowest path that was found between Sc's own sites needs a hop of 3.43 Å, while Si's lie 2.71 Å from them, so that a cycle of jumps through those, which isn't tried, may be lower. So DFT had no sound path to calculate. The search ran in the learned potential PET-OMat, in a supercell of 96 atoms that repeats every 9.8 Å, with the crystal's lattice held. The vacancy and its saddles were then relaxed again in a cell of 192 atoms (15.4 Å), whose energies are given. The vacancy is lowest at Sc1. It is 0.44 eV higher at Sc2. Energies are counted from the vacancy's lowest form. The vacancy's lowest hops are one from Sc1 to Sc2, of 3.43 Å, with its saddle at 1.55 eV; one from Sc1 to Sc2, of 3.26 Å along ⟨021⟩, at 2.18 eV; one from Sc1 to Sc1, of 3.95 Å along a, at 2.19 eV; one from Sc2 to Sc2, of 3.55 Å along c, at 2.75 eV; one from Sc2 to Sc2, of 3.29 Å in the bc plane, at 3.20 eV. Of 7 candidate hops, 5 were followed to a saddle. The search dropped 1 of the 7 beforehand, for lying over about 5 eV halfway or for sliding to another resting place. As the potential relaxes them, without DFT, the hops that it followed to a saddle cross the crystal along a at 1.55 eV, which fails a check and may be far off. That figure doesn't count as a value. Every barrier, place, length and energy here, but the perfect crystal's, comes from structures that the learned potential relaxed and DFT didn't. Within one search, any second potential only recalculates the energies, with no atom moved, and its figures aren't given here.", "The remaining notes are on the crystal's structure and ground state.", "The magnetic order is undecided, since the lowest states are too close to rank with confidence."]}, "run_times": {"this_calculation": ["The learned potential PET-OMat, relaxations and nudged elastic bands for a vacancy's hops, then single points of the smaller cell in MACE-MPA-0 (95 atoms, at least 5 paths, minima and saddles relaxed again with 191 atoms): 4.0 min on 16 vCPUs (AMD EPYC)."]}}